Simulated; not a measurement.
{"formula": "CsKTeO3", "space_group": "P-3m1", "property": "electric field gradients and quadrupole couplings", "method": {"name": "r²SCAN", "program": "dft", "known_error": "In our tests on 74 crystals, 83 quadrupole couplings of various elements lay typically 10% from the measured ones, and within 25% four times in five, though small ones can be far off."}, "notes": ["The gradients are for atoms at rest. Vzz is the tensor's principal value of largest size. A coupling is the size of eQVzz/h, for the isotope's tabulated quadrupole moment Q (Stone, IAEA, INDC(NDS)-0833, 2021). A site's number counts its element's sites in the structure's order.", "Spin–orbit coupling is left out, which can move the gradients at and beside Te. In our tests it moved some heavy elements' by next to nothing, and Bi's in Bi₂Se₃ by over half.", "The remaining notes are on the crystal's structure and ground state.", "The gap in r²SCAN is typically 20 to 30% too narrow, by our tests."], "structure": {"cell": {"a": 6.436, "c": 7.566}, "sites": [["Cs", "2d", "1/3", "2/3", 0.1382], ["K", "1a", 0, 0, 0], ["K", "1b", 0, 0, 0.5], ["Te", "2d", "1/3", "2/3", 0.6518], ["O", "6i", 0.1843, 0.8157, 0.7624]], "relaxed_in": "r²SCAN", "starting_structure": "a calculated one, made by putting other elements into a structure from the Materials Project or the Crystallography Open Database and relaxing it with the learned potential PET-OMat"}, "values": {"sites": {"Cs": {"Vzz_1e21_V_per_m2": 2.27, "asymmetry": 0.0, "isotope": "133Cs", "quadrupole_coupling_size_MHz": 0.188, "highest_NQR_line_MHz": 0.04}, "K1": {"Vzz_1e21_V_per_m2": -1.98, "asymmetry": 0.0, "Vzz_axis": "along c", "isotope": "39K", "quadrupole_coupling_size_MHz": 2.88, "highest_NQR_line_MHz": 1.44}, "K2": {"Vzz_1e21_V_per_m2": -2.47, "asymmetry": 0.0, "Vzz_axis": "along c", "isotope": "39K", "quadrupole_coupling_size_MHz": 3.6, "highest_NQR_line_MHz": 1.8}, "Te": {"Vzz_1e21_V_per_m2": -38.1, "asymmetry": 0.0}, "O": {"Vzz_1e21_V_per_m2": 10.4, "asymmetry": 0.1, "isotope": "17O", "quadrupole_coupling_size_MHz": 6.46, "highest_NQR_line_MHz": 1.93}}}, "ground_state": {"method": "r²SCAN", "program": "dft", "energy_above_hull_meV_per_atom": 0, "magnetic_order": "none"}, "run_times": {"this_property": ["r²SCAN single point with electric field gradients (12 atoms, 144 k-points): 9 s on 4 vCPUs (AMD EPYC)."]}}